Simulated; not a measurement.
{"formula": "FrNbS4", "space_group": "C2/c", "property": "refractive index and optical absorption", "method": {"name": "r²SCAN+rVV10 by independent particles, moved to HSE06's gap, without excitons, local fields, phonons or spin–orbit coupling", "program": "dft", "known_error": "In our tests on 54 crystals with direct gaps over 1.2 eV, it missed the refractive index measured below the gap by 3% on average, while Abbe numbers were about a quarter too high, and absorption near the edge was often only half the measured."}, "notes": ["The onsets share the error of HSE06's gap. In our tests on 150 semiconductors to which it gave 1 to 4 eV, HSE06 missed the measured gap by 0.3 eV on average, and was up to about 1 eV too narrow in ionic ones.", "Coordinates of k are in the reciprocal axes of the conventional cell.", "The remaining notes are on the crystal's structure and ground state.", "Nearly all the compounds of Fr from which the hull is built are copies of like elements' compounds, so a missing competing phase is likelier than usual.", "The gap in r²SCAN+rVV10 is typically 20 to 30% too narrow, by our tests."], "caution": "The crystal's structure or ground state is in some doubt; see the notes after the results.", "values": {"refractive_index_at_long_wavelengths": 2.31, "electronic_permittivity": 5.35, "refractive_index_at_589_nm": 2.66, "refractive_index_at_589_nm_by_polarisation": {"at 23° from a": 2.26, "at 24° from c": 2.59, "along b": 3.09}, "birefringence_at_long_wavelengths": 0.288, "birefringence_at_589_nm": 0.835, "abbe_number": null, "onset_of_direct_absorption_at_1_per_μm_eV": 1.76, "onset_above_band_gap_eV": 0.07, "onset_of_direct_absorption_at_10_per_μm_eV": 2.07, "direct_absorption_at_589_nm_per_μm": 12, "efficiency_of_an_ideal_solar_cell_0.5_μm_thick_by_direct_absorption_percent": 27.0}, "structure": {"cell": {"a": 8.422, "b": 14.618, "c": 6.559, "beta": 89.83}, "sites": [["Fr", "4e", 0, 0.1328, 0.25], ["Nb", "4e", 0, 0.5532, 0.25], ["S", "8f", 0.0835, 0.2989, 0.6346], ["S", "8f", 0.1937, 0.4917, 0.4677]], "relaxed_in": "r²SCAN+rVV10", "starting_structure": "a guess, made by putting other elements into another crystal's structure, with its cell estimated from like compounds, by learned potentials and a fit to DFT's volumes"}, "ground_state": {"method": "r²SCAN+rVV10", "program": "dft", "energy_above_hull_meV_per_atom": 75, "magnetic_order": "none"}, "notes_on_the_results": {"notes": ["Every transition is moved up by 0.54 eV, which makes the least direct gap 1.69 eV, as in HSE06. That is also its band gap.", "The transition across r²SCAN+rVV10's least direct gap, at the zone-boundary point k = (0, 1, 0), is forbidden or nearly so: its Kane energy 2|p|²/m is under 0.01 eV. No transition at that point up to 3.0 eV higher has a mean Kane energy of 1 eV.", "Some polarisation reaches 1 per μm at 1.73 eV, and at 2.23 eV all of them do, a spread of 0.50 eV. The first polarisation lies at 15° from c and the last nearly perpendicular to the bc plane, 83° apart.", "Up to 9 eV, the mean ε₂, smoothed by 0.1 eV, has peaks of 3.7 at 3.5 eV, 4.9 at 5.6 eV, 5.8 at 6.2 eV and 4.7 at 7.9 eV.", "Light of 589 nm lies above the direct gap, so the index there is the real part of a complex one, which we haven't tested and which can change fast with the wavelength. The mean index doesn't rise from 656 nm to 486, where it is 2.76 and 2.57, so it has no Abbe number.", "Sunlight (AM1.5G) offers 22.7 mA/cm² above the band gap of 1.69 eV, of which a film 500 nm thick on a mirror, with no reflection at its front, absorbs 21.0. With only the radiative loss of a perfect absorber with that gap, a film's efficiency would be 27.0%.", "The remaining notes are on the crystal's structure and ground state.", "Started from a learned potential's guess instead, DFT relaxes the crystal into another form, with space group C2/c and 29.96 Å³ per atom, which is 26 meV per atom lower, and which the energy above the hull doesn't count."]}, "run_times": {"this_property": ["HSE06 single point with band energies (12 atoms, 45 k-points, bands at 6 k-points): 28 s on 32 vCPUs (Intel Xeon).", "r²SCAN+rVV10 single point with independent-particle optics, 2 runs (12 atoms, 48 k-points): 86 s (1 k-point for the optics, 31 empty bands) and 29 min (80 empty bands, k·p interpolation between the k-points) on 4 vCPUs (Intel Xeon).", "Together these used 2.3 vCPU-hours."]}}